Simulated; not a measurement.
{"formula": "Ca2NiCuGa", "space_group": "Imm2", "property": "relaxed structure and formation energy", "method": {"name": "r²SCAN", "program": "dft", "known_error": "On alloys and other crystals with few anions or none in our tests, it missed measured formation enthalpies by 0.05 eV per atom and volumes by 1.5% on average. Its competing phases and elements may have used any of our builds. Put on one zero, their energies agreed within 0.13 meV per atom in nine of ten, but about one magnetic run in fifty ended in another state."}, "notes": ["A learned potential took the relaxation's first steps, and DFT finished it. No distortion of lower symmetry was looked for, except any that an order of spins or orbitals brings, so the crystal may be unstable against one.", "The hull is built from a list of measured and predicted phases of these elements, in the same method. Most of those were relaxed by a learned potential and then loosely by DFT, which in a few left the potential's cell as it was.", "In our tests the cohesive energies of 22 transition metals missed by 0.4 eV per atom on average, and a compound carries its elements' errors in proportion.", "The states at the Fermi level are averaged over about 0.1 eV.", "The formation energy is relative to fcc Ca, ferromagnetic fcc Ni, fcc Cu and α-Ga.", "Our list of phases has no other structure of this formula, so none was compared."], "structure": {"cell": {"a": 4.185, "b": 9.048, "c": 5.253}, "sites": [["Ca", "4d", 0, 0.3076, 0], ["Ni", "2a", 0, 0, 0.2442], ["Cu", "2a", 0, 0, 0.7485], ["Ga", "2b", 0, 0.5, 0.5121]], "relaxed_in": "r²SCAN", "before_relaxation": {"source": "a calculated one from the Open Quantum Materials Database", "space_group": "Imm2", "cell": {"a": 4.221, "b": 9.028, "c": 5.339}, "sites": [["Ca", "4d", 0, 0.3045, 0], ["Ni", "2a", 0, 0, 0.2524], ["Cu", "2a", 0, 0, 0.7449], ["Ga", "2b", 0, 0.5, 0.5127]]}}, "values": {"formation_energy_eV_per_atom": -0.309, "energy_above_hull_meV_per_atom": 17, "cohesive_energy_eV_per_atom": 3.42, "band_gap_eV": 0.0, "states_at_fermi_level_per_eV_per_atom": 0.56, "unenhanced_sommerfeld_coefficient_mJ_per_K2_per_mol_of_atoms": 1.33, "density_g_per_cm3": 4.54, "volume_Å3_per_atom": 19.89, "magnetic_order": "none", "dimensions_of_bonding": 3, "is_polar": true, "nearest_neighbours_Å": {"Ni–Ga": 2.42, "Cu–Ga": 2.51, "Ca–Cu": 3.02}, "neighbours": {"Ca": "3 Cu (2 at 3.02 and 1 at 3.08 Å), 3 Ni (2 at 3.04 and 1 at 3.06 Å), 4 Ga (1 at 3.10, 1 at 3.20 and 2 at 3.48 Å) and 5 Ca (1 at 3.48 and 4 at 3.52 Å)", "Ni": "2 Ga at 2.42 Å, 2 Cu at 2.60 and 2.65 Å and 6 Ca (4 at 3.04 and 2 at 3.06 Å)", "Cu": "2 Ga at 2.51 Å, 2 Ni at 2.60 and 2.65 Å and 6 Ca (4 at 3.02 and 2 at 3.08 Å)", "Ga": "2 Ni at 2.42 Å, 2 Cu at 2.51 Å and 8 Ca (2 at 3.10, 2 at 3.20 and 4 at 3.48 Å) [icosahedron]"}, "lowest_mixture_of_other_formulas": [{"formula": "CaCu", "space_group": "P2_1/m", "share_of_atoms": 0.4, "formation_energy_eV_per_atom": -0.108, "structure_is_from": "the Materials Project"}, {"formula": "Ca3Ni4Ga4", "space_group": "I-43m", "share_of_atoms": 0.367, "formation_energy_eV_per_atom": -0.508, "structure_is_from": "the Materials Project"}, {"formula": "Ca3Ni2Ga2", "space_group": "Pbcm", "share_of_atoms": 0.233, "formation_energy_eV_per_atom": -0.414, "structure_is_by_analogy": true}], "energy_above_that_mixture_meV_per_atom": 17}, "notes_on_the_results": {"notes": ["No lower state came from starting with parallel or opposed spins."]}, "run_times": {"relaxation_and_ground_state": ["The learned potential PET-OMat, first guess at the structure, which DFT may not use (5 atoms): 13 s on 4 vCPUs (AMD EPYC).", "r²SCAN single point, 10 runs: from 10 s (5 atoms, 432 k-points, light settings) to 51 s (10 atoms, 160 k-points, spin-polarised, light settings) on 4 vCPUs (AMD EPYC), summing to 3.2 min.", "r²SCAN single point, 3 runs (10 atoms, spin-polarised, light settings): from 21 s (216 k-points) to 25 s (240 k-points) on 16 vCPUs (AMD EPYC), summing to 71 s.", "r²SCAN relaxation (5 atoms, 432 k-points, 6 steps): 23 s on 4 vCPUs (AMD EPYC).", "r²SCAN single point with band energies (5 atoms, 576 k-points, bands at 331 k-points): 36 s on 4 vCPUs (AMD EPYC).", "Together these used 37 vCPU-minutes."]}}